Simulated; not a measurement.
{"formula": "AgTe", "space_group": "Pnma", "property": "relaxed structure and ground state", "method": {"name": "revPBE+D3", "program": "dft", "in_general": "The crystal is relaxed with density functional theory in a plane-wave PAW code, using revPBE+D3, with spin. That is revPBE, a GGA functional, with the D3(BJ) correction for dispersion forces. DFT starts from a learned potential's guess (PET-MAD or PET-OMat) where that lies near the starting structure, and from the starting structure too where the guess goes far. A few collinear magnetic orders are tried wherever a moment survives, and the relaxation keeps the starting symmetry unless such an order lowers it. All this is at 0 K, for perfectly ordered crystals, without zero-point energy, spin–orbit coupling or a Hubbard U.", "caveats": ["Spin–orbit coupling, which is left out, may narrow or close this gap. In our tests on 257 tellurides, pooled over methods from PBE and r²SCAN to hybrids and G₀W₀, it took 0.2 eV off the gap in the median, and up to 0.6."]}, "structure": {"cell": {"a": 19.971, "b": 8.782, "c": 4.334}, "sites": [["Ag", "4c", 0.0576, 0.25, 0.2156], ["Ag", "4c", 0.3471, 0.25, 0.2534], ["Ag", "8d", 0.0588, 0.0082, 0.702], ["Te", "4c", 0.2415, 0.25, 0.8219], ["Te", "4c", 0.4629, 0.25, 0.7984], ["Te", "8d", 0.1622, 0.0288, 0.136]], "relaxed_in": "revPBE+D3", "starting_structure": "a measured one from the Crystallography Open Database", "before_relaxation": {"space_group": "Pnma", "cell": {"a": 20.1, "b": 8.882, "c": 4.614}, "sites": [["Ag", "4c", 0.0513, 0.25, 0.1669], ["Ag", "4c", 0.3442, 0.25, 0.2433], ["Ag", "8d", 0.0656, 0.0201, 0.6499], ["Te", "4c", 0.2368, 0.25, 0.851], ["Te", "4c", 0.4664, 0.25, 0.8417], ["Te", "8d", 0.1578, 0.0228, 0.0999]]}}, "values": {"volume_Å3_per_atom": 23.76, "density_g_per_cm3": 8.23, "formation_energy_eV_per_atom": 0.004, "band_gap_eV": 0.18, "least_direct_gap_eV": 0.43, "magnetic_order": "none"}, "measured": ["Measured at an unlisted temperature: a = 20.100 Å, b = 8.882 Å and c = 4.614 Å (Bindi et al., American Mineralogist 89, 1043, 2004; COD 9003495). The relaxed volume is 7.7% smaller. In the measured cell, the relaxed fractional coordinates put every atom within 0.30 Å of its measured place."], "notes_on_the_results": {"notes": ["Relaxed AgTe: space group Pnma, 32 atoms in the primitive cell, 23.76 Å³ per atom, 8.23 g/cm³", "Neighbours: Ag1 has 4 Te (1 at 2.83, 2 at 2.87 and 1 at 2.92 Å) and 6 Ag (2 at 2.99, 2 at 3.08 and 2 at 3.27 Å). Ag2 has 6 Te at 2.82 to 3.31 Å and 2 Ag at 2.95 Å [2 more Te at 3.63 Å]. Ag3 has 5 Te at 2.80 to 3.47 Å and 6 Ag at 2.93 to 3.49 Å. Te1 has 2 Ag at 2.82 and 3.24 Å and 4 Te (2 at 2.85 and 2 at 3.22 Å). Te2 has 10 Ag at 2.83 to 3.47 Å. Te3 has 4 Ag at 2.80 to 3.21 Å and 2 Te at 2.85 and 3.22 Å.", "Formation energy: 0.004 eV per atom, from fcc Ag (space group Fm-3m) and trigonal Te (space group P3_121).", "Magnetism: no moments survive from a start with parallel spins.", "Band gap (revPBE+D3): 0.18 eV, indirect, from a point near k = (0, 0, 0.09) to the zone-boundary point k = (0, 0.5, 0.5). The least direct gap is 0.43 eV, at Γ. Spin–orbit coupling, which is left out, may narrow or close this gap. In our tests on 257 tellurides, pooled over methods from PBE and r²SCAN to hybrids and G₀W₀, it took 0.2 eV off the gap in the median, and up to 0.6. Here k is in the reciprocal axes of the conventional cell."]}, "run_times": {"this_calculation": ["The learned potential PET-MAD, first guess at the structure, which DFT may not use (32 atoms): 17 s on 4 vCPUs (Intel Xeon).", "revPBE+D3 single point, 2 runs (32 atoms): 71 s (12 k-points, spin-polarised) and 74 s (56 k-points) on 4 vCPUs (Intel Xeon).", "revPBE+D3 single point (32 atoms, 96 k-points): 31 s on 16 vCPUs (AMD EPYC).", "revPBE+D3 relaxation, 2 runs (32 atoms): 27 s (30 k-points, 7 steps) and 37 s (24 k-points, 9 steps) on 16 vCPUs (AMD EPYC).", "revPBE+D3 single point with band energies, 3 runs (32 atoms, 36 k-points): from 13 s (bands at 7 k-points) to 58 s (bands at 54 k-points) on 16 vCPUs (AMD EPYC), summing to 94 s.", "s-dftd3, D3 dispersion energies at several volumes (32 atoms): 1 s on 4 vCPUs (Intel Xeon).", "Together these used 61 vCPU-minutes."]}}